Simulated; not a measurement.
{"formula": "Tl2NiCl2F2", "space_group": "C2/m", "property": "Bader charges", "method": {"name": "r²SCAN+U+rVV10 (U = 2.4 eV on Ni), with Bader's analysis of the density", "program": "our DFT code", "known_error": "In our tests on over 100 crystals, our DFT code's and VASP's mean charges of an element differed by 0.01 e in the median, and by about 0.3 e at most, in perchlorates, where our DFT code's match a calculation with all the electrons."}, "notes": ["A Bader charge is not an oxidation state: in a salt it's usually smaller, and in an alloy it also counts how the atoms share the space.", "Our own script averages the atoms' charges, and gives any maximum of the density on a bond between two like atoms of a non-metal or metalloid to those atoms.", "The values leave out spin–orbit coupling.", "The remaining notes are on the crystal's structure and ground state.", "In our tests on five chlorides and bromides, the gap in r²SCAN with a U was up to 1.5 eV too narrow. We have tested no fluoride, whose gap may be several eV too narrow.", "r²SCAN+U+rVV10 can choose the wrong magnetic order, or give one to a crystal that really has none."], "values": {"mean_charges_e": {"Tl": 0.81, "Ni": 1.3, "Cl": -0.68, "F": -0.78}, "mean_basin_volumes_Å3": {"Tl": 28.3, "Ni": 9.7, "Cl": 26.9, "F": 12.9}}, "structure": {"cell": {"a": 12.323, "b": 3.6, "c": 7.629, "beta": 120.38}, "sites": [["Tl", "4i", 0.1725, 0, 0.7125], ["Ni", "2a", 0, 0, 0], ["Cl", "4i", 0.4467, 0, 0.7515], ["F", "4i", 0.1738, 0, 0.0534]], "relaxed_in": "r²SCAN+U+rVV10 (U = 2.4 eV on Ni)", "starting_structure": "a calculated one from the Alexandria database"}, "ground_state": {"method": "r²SCAN+U+rVV10", "program": "our DFT code", "energy_above_hull_meV_per_atom": 45, "magnetic_order": "antiferromagnetic"}, "run_times": {"this_property": ["Our DFT code, r²SCAN+U+rVV10 single point with Bader charges (14 atoms, 150 k-points, spin-polarised): 43 s on 16 vCPUs (Intel Xeon)."]}}